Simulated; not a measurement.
{"formula": "Li2SnF6", "space_group": "P4_2/mnm", "property": "electric field gradients and quadrupole couplings", "method": {"name": "r²SCAN", "program": "dft", "known_error": "In our tests on 74 crystals, 83 quadrupole couplings of various elements lay typically 10% from the measured ones, and within 25% four times in five, though small ones can be far off."}, "notes": ["The gradients are for atoms at rest. Vzz is the tensor's principal value of largest size. A coupling is the size of eQVzz/h, for the isotope's tabulated quadrupole moment Q (Stone, IAEA, INDC(NDS)-0833, 2021). A site's number counts its element's sites in the structure's order.", "Spin–orbit coupling is left out, which can move the gradients at and beside Sn. In our tests it moved some heavy elements' by next to nothing, and Bi's in Bi₂Se₃ by over half.", "The remaining notes are on the crystal's structure and ground state.", "The gap of a halide in r²SCAN is typically 25 to 35% too narrow, by our tests."], "caution": "Some of these results are doubtful; see the notes after them.", "structure": {"cell": {"a": 4.695, "c": 9.132}, "sites": [["Li", "4e", 0, 0, 0.3387], ["Sn", "2a", 0, 0, 0], ["F", "4f", 0.2982, 0.2982, 0], ["F", "8j", 0.3021, 0.3021, 0.3387]], "relaxed_in": "r²SCAN", "starting_structure": "a calculated one from the Materials Cloud three-dimensional crystals database, as copied in the data set Massive Atomic Diversity"}, "values": {"sites": {"Li": {"Vzz_1e21_V_per_m2": -0.045, "asymmetry": 0.89, "Vzz_axis": "at right angles to c (towards a neighbouring F)", "isotope": "7Li", "quadrupole_coupling_size_MHz": 0.043, "highest_NQR_line_MHz": 0.024}, "Sn": {"Vzz_1e21_V_per_m2": -4.26, "asymmetry": 0.43}, "F1": {"Vzz_1e21_V_per_m2": 11.1, "asymmetry": 0.22}, "F2": {"Vzz_1e21_V_per_m2": 11.2, "asymmetry": 0.34}}}, "ground_state": {"method": "r²SCAN", "program": "dft", "energy_above_hull_meV_per_atom": 10, "magnetic_order": "none"}, "notes_on_the_results": {"notes": ["Where the asymmetry is near 1, Vzz's sign and axis say little.", "The remaining notes are on the crystal's structure and ground state.", "The crystal lies 10 meV per atom above another structure of this formula, one from the Materials Project in space group P-31m."]}, "run_times": {"this_property": ["r²SCAN single point with electric field gradients (18 atoms, 192 k-points): 7 s on 4 vCPUs (AMD EPYC)."]}}